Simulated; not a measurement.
{"formula": "InGaAlSb3", "space_group": "Imm2", "property": "point defect", "of": {"defect": "C on Sb's site", "site": ["Sb", "2b", 0, 0.5, 0.5911]}, "method": {"name": "r²SCAN+rVV10 supercell at one k-point, searched from several starting structures in PBEsol, corrected for its size, and set against HSE06's band edges", "program": "VASP 6.6.1, with our DFT code for the band edges and the permittivity, and pydefect 0.10.1 for the correction", "known_error": "Twenty-four acceptors' levels were 0.26 eV from measured ones on average, and mostly too deep; formation energies were 0.5 eV off for Schottky and Frenkel pairs, nearly all in halides, and a like calculation of neutral oxygen vacancies was 0.8 eV off."}, "notes": ["Only the nearest neighbours are listed, so longer bonds may be left out.", "The remaining notes are on the crystal's structure and ground state.", "Without spin–orbit coupling, a narrow gap in r²SCAN+rVV10 of a compound of Sb, Te, Hg or Tl can be too wide as well as too narrow.", "With spin–orbit coupling a gap in r²SCAN+rVV10 is usually too narrow, so it needn't be nearer the real one than the gap without."], "structure": {"cell": {"a": 4.417, "b": 4.424, "c": 18.834}, "sites": [["In", "2a", 0, 0, 0], ["Ga", "2a", 0, 0, 0.3305], ["Al", "2a", 0, 0, 0.6705], ["Sb", "2b", 0, 0.5, 0.2509], ["Sb", "2b", 0, 0.5, 0.5911], ["Sb", "2b", 0, 0.5, 0.9095]], "relaxed_in": "r²SCAN+rVV10", "starting_structure": "a calculated one from the Materials Project"}, "values": {"host_band_gap_eV": 0.95, "stable_charges": [0, -1], "transition_levels": [{"charges": "0/-1", "above_valence_band_eV": 0.02, "below_conduction_band_eV": 0.93, "kind": "shallow acceptor"}], "formation_energy_with_fermi_level_at_valence_band_top_eV": {"0": 2.74, "-1": 2.76}, "formation_energy_with_fermi_level_in_mid_gap_eV": 2.29, "growth_for_these_energies": {"favours_the_defect": "most", "chemical_potentials_from_elements_at_0_K_eV": {"C": 0.0, "Sb": -0.09}, "in_equilibrium_with": ["the phases into which the crystal would decompose, in its place", "elemental C", "solid InAlSb₂ from Alexandria", "solid Al₄C₃ from the Materials Project", "solid InSb from the Materials Project"]}}, "ground_state": {"method": "r²SCAN+rVV10", "program": "our DFT code", "energy_above_hull_meV_per_atom": 13, "magnetic_order": "none"}, "notes_on_the_results": {"notes": ["Charges from +1 to −1 were calculated, in a supercell of 54 atoms whose images lie 13.3 Å apart. There, at one mean-value k-point, away from Γ, VASP relaxed ten defect structures with PBEsol, and then, with r²SCAN+rVV10, the best at each charge that the defect held. A relaxation stops, often at its first step in the second functional, once it is predicted to gain under 4 meV more in the first or 8 meV in the second, and that gain is counted. One that runs out of steps may have up to 50 meV left. The size correction (after Kumagai and Oba) uses a static permittivity of 14.6 to 14.9 by axis. Of three sites it is on the one that is lowest at a charge of −1, by 0.05 and 0.55 eV in PBEsol. Its other charges were started only there, and on another site its levels may differ.", "Aligned by the mean electrostatic potential, HSE06's valence-band top lies 0.16 eV below r²SCAN+rVV10's, and its conduction-band bottom 0.17 eV above r²SCAN+rVV10's, whose gap is 0.62 eV with the supercell's settings. These values leave out spin–orbit coupling, which narrows the ground state's gap by 0.20 eV. Unless it is said below, a deep level stays put while those edges move, so its depth changes by that edge's shift.", "The level (0/−1) is shallow: no deeper state of its hole was found by a search that began in PBEsol, and a hydrogen-like model with a calculated band mass of 0.34 free-electron masses binds it by roughly 0.021 eV.", "At a charge of −1, it has 2 Al at 2.03 Å and 2 In at 2.31 Å, where Sb had 2 Al at 2.67 Å and 2 In at 2.80 Å.", "These energies put the crystal 13 meV per atom above its competing phases of other formulas, which is within the functional's error, so it is taken as level with them, which narrows the chemical potentials' range or fixes them."]}, "run_times": {"this_property": ["Our DFT code, r²SCAN single point, 2 runs (6 atoms): 11 s (48 k-points) and 31 s (200 k-points) on 4 vCPUs (AMD EPYC).", "Our DFT code, r²SCAN single point with band energies, 2 runs (6 atoms, 147 k-points): 13 s (bands at 4 k-points) and 29 s (bands at 110 k-points) on 4 vCPUs (AMD EPYC).", "Our DFT code, HSE06 single point with band energies (6 atoms, 72 k-points, bands at 2 k-points): 49 s on 16 vCPUs (AMD EPYC).", "Our DFT code, r²SCAN single point with band energies (6 atoms, 147 k-points, bands at 4 k-points): 10 s on 4 vCPUs (AMD EPYC).", "Our DFT code, r²SCAN DFPT Γ-point phonons, permittivity and Born charges with their ground state (6 atoms, 200 k-points, further k-points of its own for the field's response): 73 s on 16 vCPUs (AMD EPYC).", "pydefect, finite-size charge corrections, 9 runs: 2 s each on 4 vCPUs (AMD EPYC), summing to 18 s.", "Its runs, timed or not, include those on the perfect crystal, and any on an element, but not those behind its hull of competing phases."]}}